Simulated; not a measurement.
{"formula": "CaCrC", "space_group": "P4/nmm", "property": "orbital make-up of the electronic states", "method": {"name": "r²SCAN+rVV10, with Löwdin's projections of the states", "program": "our DFT code", "known_error": "In our tests on 61 crystals, our DFT code and VASP agreed within 0.05 eV on a centre and 1 point on a share nine times in ten, but another choice of orbitals often changes a share by 10 to 60% of itself, and typically moves a centre by 0.1 eV, or by 0.3 for an early metal's d and 0.7 for a metal's p."}, "notes": ["Our DFT code projects the states on free atoms' orbitals, made orthogonal by Löwdin's method, and our own script averages over energy, so counts and shares are approximate.", "A shell's centre is the mean energy of the middle 80% of its filled states, over all its element's atoms, and its marks are the means around their 10% and 90% points. Its count includes its share of the bonds, so a formally empty shell has one too.", "Energies are from the Fermi level, and states are counted down to −17 eV. A shell may have gaps between its marks, so its centre is a mean and needn't be a level. Weight in a distant band can pull a mark far out, and the centre too.", "Densities of states are of both spins, and are converged to about 5%, except beside narrow peaks and in dips. Those at the Fermi level are averaged over about 0.1 eV, so beside a steep edge they take in its tail.", "The rest of the states lies in shells that aren't named, such as most elements' outer s, or in no orbital, as between the atoms. Most metals' empty p shells aren't projected on, so their neighbours' counts and shares take in part of that weight.", "The empty d shell of Ca is projected on for the shares, and not for the counts.", "The d shell of Ca is wide enough to take in part of the neighbours' states, so its weight at the Fermi level can be too high.", "The remaining notes are on the crystal's structure and ground state.", "r²SCAN puts the magnetic metals Cr, Fe and Co too low in energy beside many of their compounds, so one that has been made can seem unstable, most of all where that element is among its competing phases.", "r²SCAN+rVV10 can give a metal moments that are too large, or that the real one lacks, and can choose the wrong order."], "structure": {"origin_choice": 2, "cell": {"a": 3.35, "c": 8.635}, "sites": [["Ca", "2c", 0.25, 0.25, 0.2967], ["Cr", "2a", 0.75, 0.25, 0], ["C", "2c", 0.25, 0.25, 0.8607]], "relaxed_in": "r²SCAN+rVV10", "starting_structure": "a calculated one from the Alexandria database"}, "values": {"filled_shells": {"Cr 3d": {"electrons_per_atom": 5.1, "centre_eV": -2.76, "lower_mark_eV": -6.3, "upper_mark_eV": -0.6}, "C 2p": {"electrons_per_atom": 3.6, "centre_eV": -3.43, "lower_mark_eV": -5.1, "upper_mark_eV": -1.4}}, "states_at_the_fermi_level_per_eV_per_atom": 0.44, "mean_states_per_eV_per_atom_in_ranges_from_the_fermi_level": {"−1.5 to 0 eV": 0.54, "−0.3 to 0 eV": 0.39, "0 to 0.3 eV": 0.56, "0 to 1.5 eV": 0.66}, "shares_at_the_fermi_level_percent": {"Cr 3d": 54, "Ca 3d": 23, "C 2p": 11, "the rest": 12}, "states_at_the_fermi_level_per_eV_per_atom_of_its_element": {"Ca 3d": 0.31, "Cr 3d": 0.72, "C 2p": 0.14}}, "ground_state": {"method": "r²SCAN+rVV10", "program": "our DFT code", "energy_above_hull_meV_per_atom": 125, "magnetic_order": "antiferromagnetic"}, "notes_on_the_results": {"notes": ["Within 1.5 eV of the Fermi level the density of states, per eV and atom and averaged over about 0.1 eV, is highest (1.10) at +1.25 eV. Within 1.5 eV of the Fermi level it is lowest (0.37) at −0.15 eV."]}, "run_times": {"this_property": ["Our DFT code, r²SCAN+rVV10 single point with density of states, 2 runs (12 atoms, 363 k-points, 1,600-point k-mesh for the density of states, spin-polarised): 27 to 39 s each on 16 vCPUs (AMD EPYC).", "Of these, the runs added for the analysis of the shells (methods run: r²SCAN+rVV10) used 7.2 vCPU-minutes.", "Of these, the runs added for the analysis of the Fermi level (methods run: r²SCAN+rVV10) used 10 vCPU-minutes.", "A calculation may also rest on runs that weren't added for it."]}}